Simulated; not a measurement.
{"formula": "Ti2N2F", "space_group": "I4/mmm", "property": "optical response and colour of a metal", "method": {"name": "r²SCAN", "program": "dft", "known_error": "In our tests on 21 metals, its reflectance near 633 nm missed the measured one by 4 percentage points in the median, but by 19 to 28 in copper, TiN and AuAl₂, and in an earlier test by 38 in VN."}, "notes": ["The spectrum is that of independent particles, without local fields or spin–orbit coupling. The free electrons' damping isn't calculated, but taken as 0.1 eV. The transitions between bands are smeared by 0.1 eV, and their lifetimes, which would smooth peaks and dips, are left out.", "A reflectance is a flat surface's at normal incidence, and the colour is that of its mirror reflection in daylight. They and ε are means over polarisations. The film is free-standing and has that mean ε, and the sunlight is AM1.5G. The sphere is far smaller than the wavelength, and a value for a range is a mean over photon energy. The dip is the lowest clear local minimum from 390 to 750 nm, and its place is only rough.", "The lowest plasmon is taken as the first energy at which ε₁ rises through zero with an ε₂ under 2, or under 5 if that zero is sharp. The strongest peak of energy loss can lie far higher. Over 8 eV ε₁ often grazes zero, so the plasmon can be many eV wide, and another zero could have counted. Its energy hasn't been tested against measurement."], "values": {"unscreened_plasma_energy_of_free_electrons_eV": 4.35, "least_unscreened_plasma_energy_over_polarisations_eV": 2.7, "polarisation_of_plasmon_and_onset": "across c", "lowest_plasmon_eV": 12.16, "interband_onset_eV": null, "reflectance_percent": {"450 nm": 19, "550 nm": 17, "633 nm": 19, "650 nm": 20}, "permittivity_at_633_nm": {"ε1": 1.9, "ε2": 3.3}, "dip_in_reflectance": {"wavelength_nm": 490, "reflectance_percent": 13}, "interband_ε2": {"0.5 eV": 0.92, "0.75 eV": 1.3, "1 eV": 3.5, "1.25 eV": 6.5, "1.5 eV": 5.7, "2 eV": 3.0, "3 eV": 2.6, "5 eV": 7.7}, "colour_CIELAB": {"L*": 48, "a*": 5, "b*": -3, "C*": 6}, "sunlight_absorbed_by_an_opaque_piece_percent": 63, "daylight_through_a_10_nm_film_percent": 73, "width_of_hyperbolic_range_eV": 0.0, "absorption_of_a_small_sphere_in_water_um2_per_um3": {"400 to 700 nm": 11, "700 to 1350 nm": 17}, "mean_interband_ε2_from_800_to_2500_nm": 3.9}, "structure": {"cell": {"a": 2.92, "c": 12.327}, "sites": [["Ti", "4e", 0, 0, 0.1606], ["N", "4e", 0, 0, 0.3304], ["F", "2a", 0, 0, 0]], "relaxed_in": "r²SCAN", "starting_structure": "a calculated one from the Alexandria database"}, "ground_state": {"method": "r²SCAN", "program": "dft", "energy_above_hull_meV_per_atom": 0, "magnetic_order": "none"}, "notes_on_the_results": {"notes": ["The free electrons' plasma energy is 4.35 eV (5.0 across c and 2.7 along c). The plasmon is given for light polarised across c, where the crystal conducts best. That polarisation's ε₁ first rises through zero at 1.84 eV, but with an ε₂ of 3.8 that is too damped to count as a plasmon. With such a loss a zero counts only if its width is under a fifth of its energy, and this one's width is 0.60 eV. The lowest zero that is sharp, or has little loss, is the plasmon at 12.16 eV.", "Up to 8 eV, the mean ε₂ of the transitions between bands has local peaks of 7.9 at 1.4 eV, 8.3 at 3.6 eV, 7.7 at 4.8 eV and 8.7 at 6.4 eV. For light polarised across c, the ε₂ of the transitions between bands is already over 1 at 0.3 eV, the lowest energy that is looked at, so no onset is given. But it falls under 1 higher up. Counting only energies below 5 eV, it stays there longest from 0.40 eV, and that stretch ends at 0.87 eV. A clear window, in which it stays under 1 just above the plasmon, is looked for only where the plasmon lies under 5 eV.", "At 633 nm, depending on the polarisation, it reflects 21% across c and 14% along c, a contrast of 8 points by the unrounded values.", "Between 0.5 and 5 eV, a small sphere of it in water absorbs with its most prominent peak at 1.69 eV, where its cross-section for each volume is 29 μm² per μm³ and ε is −2.2 + 4.4i for the polarisation that absorbs most. By 5 eV that cross-section has risen further, to 38. The sphere's plasmon needs ε₁ near −3.5 and a small ε₂.", "From 7.09 eV to 8 eV, the highest that is looked at, ε₁ is negative for one polarisation and positive for another, and that is the widest of several such stretches. But to count as hyperbolic it has to be larger in size than ε₂ in both, and no such range is 0.05 eV wide. Within that stretch it comes nearest at 7.84 eV, where ε is −2.3 + 4.2i across c and 1.8 + 6.2i along c."]}, "run_times": {"this_property": ["r²SCAN single point with independent-particle optics (5 atoms, 1,125 k-points, 29 empty bands, k·p interpolation between the k-points): 2.8 min on 4 vCPUs (AMD EPYC)."]}}